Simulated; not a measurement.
{"formula": "CaFeSi2O6", "space_group": "C2/c", "property": "vacancy", "of": {"defect": "Si vacancy", "charge": 0}, "method": {"name": "r²SCAN+U (U = 2.5 eV on Fe) supercell, relaxed in a fixed cell", "program": "dft", "known_error": ""}, "notes": ["Only the neutral defect was calculated, though in a crystal with a gap a charged one may cost less.", "The remaining notes are on the crystal's structure and ground state.", "In our tests on oxides, the gap in r²SCAN with a U missed measured ones by 0.5 eV on average, and was about as often too wide as too narrow.", "r²SCAN+U can choose the wrong magnetic order, or give one to a crystal that really has none."], "values": {"formation_energy_with_its_atom_put_in_its_element_eV": null, "element_as": null, "change_of_net_moment_muB": null}, "structure": {"cell": {"a": 9.848, "b": 9.034, "c": 5.256, "beta": 104.67}, "sites": [["Ca", "4e", 0, 0.1999, 0.25], ["Fe", "4e", 0, 0.5912, 0.25], ["Si", "8f", 0.2117, 0.0926, 0.7658], ["O", "8f", 0.1199, 0.4085, 0.1546], ["O", "8f", 0.1359, 0.2461, 0.6751], ["O", "8f", 0.1499, 0.0197, 0.006]], "relaxed_in": "r²SCAN+U (U = 2.5 eV on Fe)", "starting_structure": "a measured one from the Crystallography Open Database"}, "ground_state": {"method": "r²SCAN+U", "program": "dft", "energy_above_hull_meV_per_atom": 0, "magnetic_order": "antiferromagnetic"}, "notes_on_the_results": {"notes": ["Its energy isn't settled. It changes how the orbitals are filled over 5.2 Å away, so the supercell has left the crystal's state. In a supercell of 120 atoms that repeats every 10.5 Å, the calculation gave 7.80 eV for the vacancy, against Si (space group Fd-3m). The vacancy is set against the supercell relaxed without it, which lies 0.07 eV under the undistorted crystal. A lone vacancy's energy in this crystal may be very different, so nothing here counts as a value. A learned potential (PET-OMat) gave DFT its first guess. Five further starting structures for DFT had a new bond or two between the vacancy's anions, or one anion moved into the empty site. One of the first kind gave the lowest form, though those anions moved apart again. Its lead over the other forms may include the crystal's own gain."]}, "run_times": {"this_property": ["The learned potential PET-OMat, relaxations of a supercell with a vacancy (119 atoms, 1 defect position): 2.7 min on 16 vCPUs (AMD EPYC).", "r²SCAN+U relaxation in a fixed cell, 21 runs (4 k-points, spin-polarised): from 4.2 min (119 atoms, 10 steps) to 15 min (119 atoms, 34 steps) on 16 vCPUs (AMD EPYC), summing to 3.0 h.", "r²SCAN+U single point (40 atoms, 12 k-points, spin-polarised): 23 s on 4 vCPUs (AMD EPYC).", "r²SCAN+U single point, 4 runs (spin-polarised): from 43 s (40 atoms, 36 k-points) to 3.1 min (120 atoms, 12 k-points) on 16 vCPUs (AMD EPYC), summing to 8.8 min.", "Together these used 51 vCPU-hours.", "Its runs, timed or not, include those on the perfect crystal, but not any shared ones behind its element's energy."]}}